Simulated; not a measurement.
{"formula": "ScMgRhGa", "space_group": "F-43m", "property": "relaxed structure and formation energy", "method": {"name": "r²SCAN", "program": "dft", "known_error": "On alloys and other crystals with few anions or none in our tests, it missed measured formation enthalpies by 0.05 eV per atom and volumes by 1.5% on average. Its competing phases and elements may have used any of our builds. Put on one zero, their energies agreed within 0.13 meV per atom in nine of ten, but about one magnetic run in fifty ended in another state."}, "notes": ["A learned potential took the relaxation's first steps, and DFT finished it. No distortion of lower symmetry was looked for, except any that an order of spins or orbitals brings, so the crystal may be unstable against one.", "The hull is built from a list of measured and predicted phases of these elements, in the same method. Most of those were relaxed by a learned potential and then loosely by DFT, which in a few left the potential's cell as it was.", "In our tests the cohesive energies of 22 transition metals missed by 0.4 eV per atom on average, and a compound carries its elements' errors in proportion.", "The states at the Fermi level are averaged over about 0.1 eV.", "The formation energy is relative to hcp Sc (ferromagnetic in r²SCAN, unlike the real metal; the moments lower that metal by about 40 meV per Sc atom), hcp Mg, fcc Rh and α-Ga.", "Our list of phases has no other structure of this formula, so none was compared."], "structure": {"cell": {"a": 6.444}, "sites": [["Sc", "4a", 0, 0, 0], ["Mg", "4b", 0.5, 0.5, 0.5], ["Rh", "4c", 0.25, 0.25, 0.25], ["Ga", "4d", 0.75, 0.75, 0.75]], "relaxed_in": "r²SCAN", "before_relaxation": {"source": "a calculated one from the Alexandria database", "space_group": "F-43m", "cell": {"a": 6.491}, "sites": [["Sc", "4a", 0, 0, 0], ["Mg", "4b", 0.5, 0.5, 0.5], ["Rh", "4c", 0.25, 0.25, 0.25], ["Ga", "4d", 0.75, 0.75, 0.75]]}}, "values": {"formation_energy_eV_per_atom": -0.614, "energy_above_hull_meV_per_atom": 114, "cohesive_energy_eV_per_atom": 4.12, "band_gap_eV": 0.0, "states_at_fermi_level_per_eV_per_atom": 0.48, "unenhanced_sommerfeld_coefficient_mJ_per_K2_per_mol_of_atoms": 1.12, "density_g_per_cm3": 6.0, "volume_Å3_per_atom": 16.73, "magnetic_order": "none", "dimensions_of_bonding": 3, "is_polar": false, "nearest_neighbours_Å": {"Mg–Rh": 2.79, "Sc–Ga": 2.79, "Sc–Rh": 2.79}, "neighbours": {"Sc": "4 Rh at 2.79 Å, 4 Ga at 2.79 Å and 6 Mg at 3.22 Å", "Mg": "4 Rh at 2.79 Å, 4 Ga at 2.79 Å and 6 Sc at 3.22 Å", "Rh": "4 Sc at 2.79 Å, 4 Mg at 2.79 Å and 6 Ga at 3.22 Å", "Ga": "4 Sc at 2.79 Å, 4 Mg at 2.79 Å and 6 Rh at 3.22 Å"}, "lowest_mixture_of_other_formulas": [{"formula": "Sc6Rh5Ga7", "space_group": "P6_3/mcm", "share_of_atoms": 0.522, "formation_energy_eV_per_atom": -0.919, "structure_is_by_analogy": true}, {"formula": "Mg44Rh7", "space_group": "F-43m", "share_of_atoms": 0.279, "formation_energy_eV_per_atom": -0.228, "structure_is_from": "the Materials Project"}, {"formula": "Sc5MgRh6", "space_group": "Immm", "share_of_atoms": 0.115, "formation_energy_eV_per_atom": -1.013, "structure_is_from": "Alexandria"}, {"formula": "Sc3RhGa5", "space_group": "P-62m", "share_of_atoms": 0.085, "formation_energy_eV_per_atom": -0.812, "structure_is_by_analogy": true}], "energy_above_that_mixture_meV_per_atom": 114}, "notes_on_the_results": {"notes": ["No lower state came from starting with parallel or opposed spins."]}, "run_times": {"relaxation_and_ground_state": ["The learned potential PET-MAD, first guess at the structure, which DFT may not use (4 atoms): 9 s on 4 vCPUs (AMD EPYC).", "r²SCAN single point, 7 runs: from 4 s (4 atoms, 8×8×8 k-mesh, light settings) to 13 s (8 atoms, 256 k-points, spin-polarised, light settings) on 4 vCPUs, summing to 54 s.", "r²SCAN relaxation, 2 runs (4 atoms, 4 steps): 10 s (8×8×8 k-mesh) and 14 s (15×15×15 k-mesh) on 4 vCPUs.", "r²SCAN single point with band energies (4 atoms, 9×9×9 k-mesh, bands at 132 k-points): 10 s on 4 vCPUs (AMD EPYC).", "Together these used 6.5 vCPU-minutes."]}}